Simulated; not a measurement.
{"formula": "Ca2La3Ni2", "space_group": "C2/m", "property": "electric field gradients and quadrupole couplings", "method": {"name": "r²SCAN", "program": "our DFT code", "known_error": "In our tests on 74 crystals, 83 quadrupole couplings of various elements lay typically 10% from the measured ones, and within 25% four times in five, though small ones can be far off."}, "notes": ["The gradients are for atoms at rest. Vzz is the tensor's principal value of largest size. A coupling is the size of eQVzz/h, for the isotope's tabulated quadrupole moment Q (Stone, IAEA, INDC(NDS)-0833, 2021). A site's number counts its element's sites in the structure's order.", "The gradient at Ni is less sure than the known error says. In our repeats of gradients over 0.3 × 10²¹ V/m² that passed our other checks, our DFT code's and VASP's sizes differed by over a quarter at 17 of 48 sites of Ni and 12 of 44 of Ir, against 4% of all others."], "caution": "Some of these results are doubtful; see the notes after them.", "values": {"sites": {"Ca": {"Vzz_1e21_V_per_m2": 2.72, "asymmetry": 0.31, "isotope": "43Ca", "quadrupole_coupling_size_MHz": 2.68, "highest_NQR_line_MHz": 0.57}, "La1": {"Vzz_1e21_V_per_m2": 4.88, "asymmetry": 0.2, "Vzz_axis": "at 84° to its shortest bond (to Ni)", "isotope": "139La", "quadrupole_coupling_size_MHz": 24.3, "highest_NQR_line_MHz": 5.19}, "La2": {"Vzz_1e21_V_per_m2": 3.34, "asymmetry": 0.4, "Vzz_axis": "towards a neighbouring Ni", "isotope": "139La", "quadrupole_coupling_size_MHz": 16.6, "highest_NQR_line_MHz": 3.5}, "Ni": {"Vzz_1e21_V_per_m2": -2.93, "asymmetry": 0.79, "isotope": "61Ni", "quadrupole_coupling_size_MHz": 11.5, "highest_NQR_line_MHz": 6.3}}}, "structure": {"cell": {"a": 13.239, "b": 3.842, "c": 9.551, "beta": 120.48}, "sites": [["Ca", "4i", 0.3229, 0, 0.1946], ["La", "2a", 0, 0, 0], ["La", "4i", 0.1214, 0, 0.4348], ["Ni", "4i", 0.3336, 0, 0.7448]], "relaxed_in": "r²SCAN", "starting_structure": "a calculated one from the Alexandria database"}, "ground_state": {"method": "r²SCAN", "program": "our DFT code", "energy_above_hull_meV_per_atom": 42, "magnetic_order": "none"}, "notes_on_the_results": {"notes": ["At Ca and Ni, a coarser mesh of k-points may change the gradient by up to a quarter, or by 0.04 × 10²¹ V/m² where it is small."]}, "run_times": {"this_property": ["Our DFT code, r²SCAN single point with electric field gradients, 2 runs (7 atoms): 20 s (960 k-points) and 31 s (2,100 k-points) on 16 vCPUs (AMD EPYC)."]}}